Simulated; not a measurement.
{"formula": "Hf2ZrZn", "space_group": "P4/mmm", "property": "electric field gradients and quadrupole couplings", "method": {"name": "r²SCAN", "program": "dft", "known_error": "In our tests on 74 crystals, 83 quadrupole couplings of various elements lay typically 10% from the measured ones, and within 25% four times in five, though small ones can be far off."}, "notes": ["The gradients are for atoms at rest. Vzz is the tensor's principal value of largest size. A coupling is the size of eQVzz/h, for the isotope's tabulated quadrupole moment Q (Stone, IAEA, INDC(NDS)-0833, 2021).", "Spin–orbit coupling is left out, which can move the gradients at and beside Hf. In our tests it moved some heavy elements' by next to nothing, and Bi's in Bi₂Se₃ by over half."], "caution": "Some of these results are doubtful; see the notes after them.", "values": {"sites": {"Hf": {"Vzz_1e21_V_per_m2": 3.49, "asymmetry": 0.0, "isotope": "177Hf", "quadrupole_coupling_size_MHz": 285, "highest_NQR_line_MHz": 61.0}, "Zr": {"Vzz_1e21_V_per_m2": -1.22, "asymmetry": 0.0, "isotope": "91Zr", "quadrupole_coupling_size_MHz": 5.18, "highest_NQR_line_MHz": 1.55}, "Zn": {"Vzz_1e21_V_per_m2": -1.7, "asymmetry": 0.0, "Vzz_axis": "along c", "isotope": "67Zn", "quadrupole_coupling_size_MHz": 5.01, "highest_NQR_line_MHz": 1.5}}}, "structure": {"cell": {"a": 3.221, "c": 7.885}, "sites": [["Hf", "2g", 0, 0, 0.276], ["Zr", "1c", 0.5, 0.5, 0], ["Zn", "1d", 0.5, 0.5, 0.5]], "relaxed_in": "r²SCAN", "starting_structure": "a calculated one from the Alexandria database"}, "ground_state": {"method": "r²SCAN", "program": "dft", "energy_above_hull_meV_per_atom": 55, "magnetic_order": "none"}, "notes_on_the_results": {"notes": ["At Hf and Zr, a coarser mesh of k-points may change the gradient by up to a quarter, or by 0.04 × 10²¹ V/m² where it is small."]}, "run_times": {"this_property": ["r²SCAN single point with electric field gradients (4 atoms, 12,500 k-points): 44 s on 16 vCPUs (Intel Xeon).", "r²SCAN single point with electric field gradients (4 atoms, 4,536 k-points): 45 s on 4 vCPUs (Intel Xeon).", "Together these used 15 vCPU-minutes."]}}